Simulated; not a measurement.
{"formula": "BiPdScSe3", "space_group": "P2_1/m", "property": "relaxed structure and formation energy", "method": {"name": "r²SCAN+rVV10", "program": "dft", "known_error": "On layered crystals in our tests, it missed measured formation enthalpies by 0.08 eV per atom and volumes by 1.9% on average. Its competing phases and elements may have used any of our builds. Put on one zero, their energies agreed within 0.13 meV per atom in nine of ten, but about one magnetic run in fifty ended in another state."}, "notes": ["The values with spin–orbit coupling rest on a further run, with no atom moved. All the others leave it out. In our tests on four compounds of Pb, formation energies lay 0.12 eV per atom below measured enthalpies on average without the coupling, and 0.03 below with it.", "The hull is built from a list of measured and predicted phases of these elements, in the same method. Most of those were relaxed by a learned potential and then loosely by DFT, which in a few left the potential's cell as it was.", "In our tests the cohesive energies of 22 transition metals missed by 0.4 eV per atom on average, and a compound carries its elements' errors in proportion.", "Without spin–orbit coupling, which lowers free atoms of Tl, Pb, Bi and Po, the cohesive energy is too high.", "A label such as Se1 counts that element's sites, in the structure's order.", "Our list of phases has no other structure of this formula, so none was compared.", "Its two gaps alone don't show whether spin–orbit coupling has inverted the bands.", "Without spin–orbit coupling, the gap in r²SCAN+rVV10 of a compound of Pb, Bi or Po can be far wider than the real one, as it is in PbTe and Bi₂Te₃."], "caution": "Some of these results are doubtful; see the notes after them.", "structure": {"cell": {"a": 7.681, "b": 3.87, "c": 9.382, "beta": 101.19}, "sites": [["Bi", "2e", 0.1581, 0.25, 0.3144], ["Pd", "2e", 0.0842, 0.25, 0.6026], ["Sc", "2e", 0.6569, 0.25, 0.1525], ["Se", "2e", 0.0999, 0.25, 0.8751], ["Se", "2e", 0.587, 0.25, 0.8563], ["Se", "2e", 0.6967, 0.25, 0.4516]], "relaxed_in": "r²SCAN+rVV10", "before_relaxation": {"source": "a calculated one from the Open Quantum Materials Database", "space_group": "P2_1/m", "cell": {"a": 7.696, "b": 3.903, "c": 9.569, "beta": 102.77}, "sites": [["Bi", "2e", 0.1701, 0.25, 0.3175], ["Pd", "2e", 0.0721, 0.25, 0.6083], ["Sc", "2e", 0.6645, 0.25, 0.1507], ["Se", "2e", 0.0916, 0.25, 0.8767], ["Se", "2e", 0.5818, 0.25, 0.8569], ["Se", "2e", 0.7038, 0.25, 0.4464]]}}, "values": {"formation_energy_eV_per_atom": -0.974, "energy_above_hull_meV_per_atom": 92, "cohesive_energy_eV_per_atom": 4.19, "band_gap_eV": 0.17, "gap_is_direct": true, "least_direct_gap_eV": 0.17, "density_g_per_cm3": 7.25, "volume_Å3_per_atom": 22.8, "magnetic_order": "none", "formation_energy_with_spin_orbit_eV_per_atom": -0.936, "band_gap_with_spin_orbit_eV": 0.09, "least_direct_gap_with_spin_orbit_eV": 0.09, "dimensions_of_bonding": 2, "is_polar": false, "nearest_neighbours_Å": {"Pd–Se": 2.54, "Sc–Se": 2.68, "Bi–Pd": 2.87}, "neighbours": {"Bi": "3 Pd (1 at 2.87 and 2 at 2.89 Å) and 6 Se (2 at 2.98, 2 at 3.08 and 2 at 3.37 Å) [distorted BiSe₆ trigonal prism; 3 more Se at 4.00 to 4.09 Å]", "Pd": "4 Se (1 at 2.54, 2 at 2.68 and 1 at 3.04 Å), 2 Pd at 2.86 Å, 3 Bi (1 at 2.87 and 2 at 2.89 Å) and 2 Sc at 3.35 Å", "Sc": "6 Se at 2.68 to 2.76 Å and 2 Pd at 3.35 Å [ScSe₆ octahedron, angles 85 to 99°]", "Se1": "1 Pd at 2.54 Å, 2 Sc at 2.74 Å and 2 Bi at 3.08 Å", "Se2": "3 Sc (2 at 2.68 and 1 at 2.73 Å) and 2 Bi at 3.37 Å", "Se3": "3 Pd (2 at 2.68 and 1 at 3.04 Å), 1 Sc at 2.76 Å and 2 Bi at 2.98 Å"}, "shortest_distances_of_other_pairs_Å": {"Bi–Sc": 3.85, "Bi–Bi": 3.87, "Sc–Sc": 3.87}, "lowest_mixture_of_other_formulas": [{"formula": "Sc2Se3", "space_group": "Fddd", "share_of_atoms": 0.417, "formation_energy_eV_per_atom": -1.976, "structure_is_from": "the Materials Project"}, {"formula": "BiPdSe", "space_group": "P2_13", "share_of_atoms": 0.333, "formation_energy_eV_per_atom": -0.419, "structure_is_from": "the Materials Project"}, {"formula": "Bi2Se3", "space_group": "R-3m", "share_of_atoms": 0.139, "formation_energy_eV_per_atom": -0.439, "structure_is_from": "the Materials Project"}, {"formula": "PdSe", "space_group": "P4_2/m", "share_of_atoms": 0.111, "formation_energy_eV_per_atom": -0.378, "structure_is_from": "the Materials Project"}], "energy_above_that_mixture_meV_per_atom": 92}, "notes_on_the_results": {"notes": ["DFT reaches this structure both by itself and after a learned potential has taken the relaxation's first steps. No distortion of lower symmetry was looked for, except any that an order of spins or orbitals brings, so the crystal may be unstable against one.", "With a gap as narrow as this crystal's, r²SCAN+rVV10 can put the wrong valley lowest, as it does in Ge.", "Through its 6 Se, Bi shares faces with 2 Bi, edges with 3 Pd and 2 Sc, and corners with 2 Pd and 8 Sc. Through its 4 Se, Pd shares edges with 3 Bi, 2 Pd and 2 Sc, and corners with 2 Bi, 2 Pd (Pd–Se–Pd 93°) and 1 Sc. Through its 6 Se, Sc shares edges with 2 Bi, 2 Pd and 4 Sc, and corners with 8 Bi and 1 Pd.", "The strongest bonds, judged by their lengths, form layers, and the shortest contact between those is Bi–Se at 3.37 Å.", "The formation energy is relative to rhombohedral Bi, fcc Pd (ferromagnetic in r²SCAN+rVV10, unlike the real metal; the moments lower that metal by about 10 meV per Pd atom), hcp Sc (ferromagnetic in r²SCAN+rVV10, unlike the real metal; the moments lower that metal by about 40 meV per Sc atom) and trigonal Se.", "No moments survive from a start with parallel spins.", "The band gap is direct, at Γ."]}, "run_times": {"relaxation_and_ground_state": ["The learned potential PET-MAD, first guess at the structure, which DFT may not use (12 atoms): 17 s on 4 vCPUs (AMD EPYC).", "r²SCAN+rVV10 single point, 5 runs (12 atoms): from 17 s (48 k-points, light settings) to 35 s (30 k-points, spin-polarised) on 4 vCPUs (Intel Xeon), summing to 2.2 min.", "r²SCAN+rVV10 single point, 2 runs (12 atoms, 192 k-points): 11 to 19 s each on 16 vCPUs (Intel Xeon).", "r²SCAN+rVV10 relaxation, 4 runs (12 atoms): from 7 s (36 k-points, 8 steps) to 16 s (140 k-points, 10 steps) on 16 vCPUs, summing to 46 s.", "r²SCAN+rVV10 single point with band energies (12 atoms, 80 k-points, bands at 143 k-points): 19 s on 16 vCPUs (Intel Xeon).", "r²SCAN+rVV10 single point with band energies (12 atoms, 80 k-points, bands at 5 k-points): 27 s on 4 vCPUs (Intel Xeon).", "r²SCAN+rVV10+SOC single point with band energies, 2 runs (12 atoms, 48 k-points): 10 s (bands at 11 k-points) and 12 s (with a search for the band edges over many further k-points) on 16 vCPUs (AMD EPYC).", "Together these used 43 vCPU-minutes."]}}